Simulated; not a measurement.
{"formula": "MnFeGa2", "space_group": "P4/mmm", "property": "relaxed structure and formation energy", "method": {"name": "r²SCAN", "program": "dft", "known_error": "On magnetic metals in our tests, it missed measured formation enthalpies by 0.08 eV per atom and volumes by 2% on average. Its competing phases and elements may have used any of our builds. Put on one zero, their energies agreed within 0.13 meV per atom in nine of ten, but about one magnetic run in fifty ended in another state."}, "notes": ["A learned potential took the relaxation's first steps, and DFT finished it. No distortion of lower symmetry was looked for, except any that an order of spins or orbitals brings, so the crystal may be unstable against one.", "The hull is built from a list of measured and predicted phases of these elements, in the same method. Most of those were relaxed by a learned potential and then loosely by DFT, which in a few left the potential's cell as it was.", "In our tests the cohesive energies of 22 transition metals missed by 0.4 eV per atom on average, and a compound carries its elements' errors in proportion.", "The states at the Fermi level are averaged over about 0.1 eV.", "The formation energy is relative to antiferromagnetic δ-Mn (lower in r²SCAN than its usual form), ferromagnetic bcc Fe and α-Ga.", "Our list of phases has no other structure of this formula, so none was compared.", "r²SCAN puts the magnetic metals Cr, Fe and Co too low in energy beside many of their compounds, so one that has been made can seem unstable, most of all where that element is among its competing phases. In our tests, the formation energies of CoSb, Co₂P, Zr₂Co, HfCo₂, FeGe, FeSi and Cr₃Si lay about 0.1 to 0.2 eV per atom above measured ones, but those of Pt's alloys with Cr or Fe (CrPt₃, FePt, FePt₃ and Fe₃Pt) lay about as far below.", "r²SCAN can give a metal moments that are too large, or that the real one lacks, and can choose the wrong order."], "values": {"formation_energy_eV_per_atom": -0.183, "energy_above_hull_meV_per_atom": 0, "cohesive_energy_eV_per_atom": 3.58, "band_gap_eV": 0.0, "states_at_fermi_level_per_eV_per_atom": 0.44, "unenhanced_sommerfeld_coefficient_mJ_per_K2_per_mol_of_atoms": 1.04, "density_g_per_cm3": 7.74, "volume_Å3_per_atom": 13.43, "magnetic_order": "antiferromagnetic", "kind_of_order_is_decided_in_this_method": true, "net_moment_μB_per_formula_unit": 0.0, "dimensions_of_bonding": 3, "is_polar": false, "nearest_neighbours_Å": {"Fe–Ga": 2.66, "Mn–Ga": 2.66}, "neighbours": {"Mn": "8 Ga at 2.66 Å and 4 Fe at 2.68 Å [cuboctahedron]", "Fe": "8 Ga at 2.66 Å and 4 Mn at 2.68 Å [cuboctahedron]", "Ga": "4 Mn at 2.66 Å, 4 Fe at 2.66 Å and 4 Ga at 2.68 Å [cuboctahedron]"}, "shortest_distances_of_other_pairs_Å": {"Mn–Mn": 3.73, "Fe–Fe": 3.73}, "lowest_mixture_of_other_formulas": [{"formula": "MnFe6Ga6", "space_group": "Immm", "share_of_atoms": 0.5, "formation_energy_eV_per_atom": -0.147, "structure_is_from": "Alexandria"}, {"formula": "MnGa", "space_group": "P4/mmm", "share_of_atoms": 0.423, "formation_energy_eV_per_atom": -0.236, "structure_is_from": "the Materials Project"}, {"formula": "FeGa3", "space_group": "P4_2/mnm", "share_of_atoms": 0.077, "formation_energy_eV_per_atom": -0.103, "structure_is_from": "the Materials Project"}], "energy_above_that_mixture_meV_per_atom": -2}, "structure": {"cell": {"a": 3.796, "c": 3.728}, "sites": [["Mn", "1a", 0, 0, 0], ["Fe", "1c", 0.5, 0.5, 0], ["Ga", "2e", 0, 0.5, 0.5]], "relaxed_in": "r²SCAN", "before_relaxation": {"source": "a calculated one from the Alexandria database", "space_group": "P4/mmm", "cell": {"a": 3.754, "c": 3.709}, "sites": [["Mn", "1a", 0, 0, 0], ["Fe", "1c", 0.5, 0.5, 0], ["Ga", "2e", 0, 0.5, 0.5]]}}, "run_times": {"relaxation_and_ground_state": ["The learned potential PET-OMat, first guess at the structure, which DFT may not use (4 atoms): 10 s on 4 vCPUs (AMD EPYC).", "r²SCAN single point (4 atoms, 180 k-points, spin-polarised): 5 s on 4 vCPUs (Intel Xeon 6975P-C).", "r²SCAN relaxation, 2 runs (4 atoms, spin-polarised): 8 s (686 k-points, 6 steps) and 53 s (3,920 k-points, 5 steps) on 4 vCPUs.", "r²SCAN single point, 15 runs (spin-polarised): from 4 s (4 atoms, 588 k-points, light settings) to 34 s (16 atoms, 150 k-points, light settings) on 4 vCPUs, summing to 2.8 min.", "r²SCAN single point (16 atoms, 192 k-points, spin-polarised, light settings): 19 s on 16 vCPUs (AMD EPYC 7R43).", "r²SCAN relaxation, 3 runs (8 atoms, spin-polarised): from 10 s (350 k-points, 2 steps) to 35 s (384 k-points, 5 steps) on 4 vCPUs, summing to 63 s.", "r²SCAN single point with band energies (8 atoms, 810 k-points, bands at 205 k-points, spin-polarised): 12 s on 16 vCPUs (AMD EPYC).", "Together these used 29 vCPU-minutes."]}}